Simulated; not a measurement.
{"subject": "Segregation of Zr in place of Ni to the Σ3 (111)[1-10] symmetric tilt boundary of NiAl (CsCl type)", "series": ["Guests in place of Ni at the Σ3 (111)[1-10] symmetric tilt boundary of NiAl (CsCl type), in which the guest changes", "Zr in place of Ni at the grain boundaries of NiAl (CsCl type), in which the boundary changes"], "method": "Plane-wave PAW r²SCAN, at a cutoff of 480 eV, with no spin–orbit coupling, zero-point energy or entropy. The periodic cell has 128 sites and one guest for every 0.57 nm² of the boundary, 8.1 Å from its images. Its size is fixed, and its second boundary, whose atoms are held, is 13.6 Å away. The learned potential PET-MAD proposed forms at the boundary from 24 starts. r²SCAN relaxed 3 of those forms, mostly the likeliest to be lowest. The perfect crystal, in a cell of 128 sites, was searched likewise. Throughout, the perfect crystal included, the guest replaces one Ni atom. It may prefer another sort of site, which isn't compared here. A guest beside a vacancy wasn't tried, and a large one may lie lower there. Relaxations ran to 0.015 eV/Å, looser than the program's default, on 6 k-points with a Gaussian smearing of 0.25 eV. Each energy is a single point on 35 k-points, at a smearing of 0.15 eV, with a search for lower electronic states, extrapolated to no smearing. In those the program solves a few k-points and interpolates to the rest, which isn't its default, and the search's trials take a coarser mesh. The other cells' meshes are about as dense. The other methods are such single points on r²SCAN's lowest structures, scaled to their own volume of NiAl: PBEsol (360 eV, lengths × 0.9993) and RPBE (360 eV, lengths × 1.0186). Neighbours are an element's atoms up to 1.25 times as far as its nearest. A segregation energy is a form's energy less that of the guest's lowest form in the perfect crystal, so a negative one means that the boundary binds it. Whether the guest would dissolve or precipitate isn't tested.", "known_errors": "In our tests on 6 cases in conducting compounds, twice the area moved the lowest segregation energy by 0.03 eV on average (3% of the mean size, and at most 0.05 eV), and the change in the work of separation by 0.02 eV on average (2% of the mean size, and at most 0.03 eV). Harder searches on other potentials found a form over 0.05 eV lower, in the bulk or at the boundary, in 1 of 20 random cases, and on the faces in 1 of 20. The wider cells were of NiAl, RuAl and TiN, the searches were in those, ZrN and TaN, and neither had a silicide or an antisite.", "lab_check": "Too few measurements could be compared to pass or fail our segregation energies in conducting compounds. Against the only one, a loosely measured free energy in NiAl, r²SCAN bound the guest too strongly, by 438% of the measured size.", "clean_boundary": {"method": "r²SCAN", "crystal": "CsCl type", "sigma": 3, "disorientation_deg": 60.0, "energy_J_m2": 0.834, "excess_volume_A": 0.34, "work_of_separation_J_m2": 3.69, "roomiest_hole_radius_A": 1.94, "roomiest_hole_radius_in_the_bulk_A": 1.6, "repeat_in_coincidence_cells": 1, "found_by": "A search of 665 trials on interatomic potentials, ranked by the learned PET-MAD, varied the grains' slide, the boundary's number of atoms and its repeat, at the crystal's composition. r²SCAN relaxed the lowest candidates, and this is the lowest of those that ended soundly, or the simplest that ties with it."}, "in_the_perfect_crystal": [{"form": "in place of Ni", "r²SCAN": {"site_without_the_guest": {"neighbours": "8 Al at a mean 2.48 Å and 6 Ni at a mean 2.86 Å", "Voronoi_volume_A3": 11.7}, "guest_to_neighbours_A": {"Al": [2.68, 2.68, 2.69, 2.69, 2.69, 2.69, 2.69, 2.69], "Ni": [2.83, 2.83, 2.83, 2.83, 2.84, 2.84]}, "guest_Voronoi_volume_A3": 13.8, "largest_move_of_the_host_A": 0.21, "guest_Bader_charge_e": 0.88}}], "at_the_boundary": [{"form": "in place of Ni, 2.6 Å from the plane", "such_places_per_nm2": 14.08, "r²SCAN": {"site_without_the_guest": {"neighbours": "8 Al at a mean 2.51 Å and 6 Ni at a mean 2.81 Å", "Voronoi_volume_A3": 11.9}, "guest_to_neighbours_A": {"Ni": [2.59, 2.59, 2.71, 2.95, 3.02, 3.03], "Al": [2.69, 2.69, 2.75, 2.75, 2.75, 2.75, 2.79, 2.87]}, "guest_Voronoi_volume_A3": 14.3, "largest_move_of_the_host_A": 0.98, "guest_Bader_charge_e": 1.15, "segregation_energy_eV": -0.94}}, {"form": "in place of Ni, 1.2 Å from the plane", "such_places_per_nm2": 14.08, "r²SCAN": {"site_without_the_guest": {"neighbours": "7 Al at a mean 2.49 Å and 4 Ni at a mean 2.63 Å", "Voronoi_volume_A3": 11.8}, "guest_to_neighbours_A": {"Ni": [2.29, 2.81, 2.82, 2.82], "Al": [2.71, 2.71, 2.71, 2.75, 2.88, 2.88, 2.88]}, "guest_Voronoi_volume_A3": 15.3, "largest_move_of_the_host_A": 0.39, "guest_Bader_charge_e": 0.9, "segregation_energy_eV": -0.25}}], "lowest_form": {"segregation_energy_eV": {"r²SCAN": -0.94, "PBEsol": -0.82, "RPBE": -0.8}, "agreement": "The methods agree on the sign. In r²SCAN, PBEsol and RPBE the boundary binds the guest. They span 0.14 eV, or 15% of the largest."}, "cohesion": {"method": "The cell is parted at the weakest cut that was found for the clean boundary (others may be as weak) by 13 Å of vacuum, with a dipole correction, and relaxed. The change in the work of separation is the guest's energy on the faces less that in its lowest form at the boundary (Rice and Wang's measure), so a positive one strengthens it and a negative one embrittles it. This is ideal brittle parting, with no plasticity, and it matters only as far as the guest gathers there. r²SCAN relaxed 4 of the potential's forms on the faces.", "lab_check": "Too few measurements could be compared to pass or fail our changes to cohesion in conducting compounds. r²SCAN had the right sign for 0 of 2 guests that mechanical tests find to strengthen NiAl's boundaries, or for 2 of 2 with the guest left where the cut finds it. No other compound was checked.", "doubts": ["Some of these results are doubtful; see the notes after them."], "with_the_guest_in_its_lowest_form_on_or_just_under_either_face": {"form": "1.1 Å beyond the outermost plane of a face that ends in Ni, with one Ni site left empty 2.7 Å away", "r²SCAN": {"site_without_the_guest": {"neighbours": "4 Al at a mean 2.36 Å and 3 Ni at a mean 2.69 Å"}, "guest_off_that_site_A": 2.69, "guest_to_neighbours_A": {"Ni": [2.49, 2.5, 2.5], "Al": [2.83, 2.95, 2.95]}, "largest_move_of_the_host_A": 0.15, "guest_Bader_charge_e": 1.08, "change_in_work_function_eV": -1.48, "segregation_energy_eV": -2.64}, "change_in_work_of_separation_eV_per_guest": {"r²SCAN": -1.7, "PBEsol": -1.62, "RPBE": -1.17}, "at_this_coverage": {"r²SCAN": {"J_m2": -0.48, "percent_of_the_clean_work": -13.0}}, "agreement": "The methods agree on the sign. In r²SCAN, PBEsol and RPBE it lowers the work of separation of the boundary. They span 0.53 eV, or 31% of the largest."}, "with_the_guest_left_where_that_cut_finds_it": "That cut misses the guest, which stays 1.0 Å under a face.", "notes_on_the_results": {"doubts": ["So its faces are metastable, and the value of a guest that disturbs them is unsure by up to about 0.7 eV."]}}, "structure": {"about": "The lowest form at the boundary, relaxed in r²SCAN, in Å, from the guest outwards. The boundary is normal to z.", "cell": [[8.1, 0.0, 0.0], [4.05, 7.015, 0.0], [0.0, 0.0, 27.127]], "atoms": "Zr 0.00 0.00 0.00; Ni -2.06 0.80 1.36; Ni 2.06 0.80 1.36; Al 2.26 0.97 -1.08; Al -2.26 0.97 -1.08; Ni 0.00 2.03 -1.81; Al -2.09 -1.59 0.79; Al 0.00 -0.29 -2.73; Al 2.09 -1.59 0.80; Al 0.00 2.12 1.76; Al 0.00 -0.48 2.75; Al 0.00 -2.70 -0.99; Ni 0.00 -2.62 1.36; Ni 2.01 -1.40 -1.77; Ni -2.02 -1.40 -1.77; Ni 1.85 3.06 0.11; Ni -1.85 3.06 0.11; Ni -4.05 -0.35 0.03; Ni 2.03 0.92 -3.49; Ni -2.04 0.92 -3.49; Ni -1.97 0.86 3.74; Ni 1.97 0.86 3.74; Ni 0.00 -2.64 -3.47; Al 4.05 2.06 0.71; Al 1.99 3.27 -2.57; Al -2.00 3.27 -2.57; Ni 0.00 -2.69 3.83; Al 2.20 3.23 2.65; Al 0.00 2.07 -4.28; Al -4.05 -0.32 2.61; Al -4.05 -0.29 -2.63; Al -4.05 -2.65 -0.95; Al 2.03 -1.45 -4.27; Al -2.03 -1.45 -4.28; Al 0.00 1.99 4.53; Ni 4.05 2.15 -2.02; Ni -4.05 -2.61 1.44; Al 2.06 -1.51 4.40; Al -2.05 -1.51 4.40; Ni 0.00 -0.28 -5.09; Ni 0.00 -0.36 5.22; Ni -4.05 -2.61 -3.40; Ni -4.05 -2.78 3.74; Al 4.05 1.96 4.38; Al 4.05 2.06 -4.36; Ni 2.01 3.23 -5.06; Ni -2.02 3.23 -5.06; Al 2.02 0.88 -5.94; Al -2.03 0.88 -5.94; Ni -2.05 3.17 5.21; Ni 2.05 3.17 5.21; Al 0.00 -2.62 -5.93; Al 2.03 0.83 6.11; Al -2.03 0.83 6.11; Ni -4.05 -0.30 -5.08; Ni -4.05 -0.35 5.17; Al 0.00 -2.67 6.15; Ni -0.01 2.05 -6.76; Ni 2.02 -1.46 -6.75; Ni -2.03 -1.46 -6.75; Al 5.90 3.23 2.65; Ni 0.00 2.00 6.96; Ni 2.02 -1.50 6.90; Ni -2.03 -1.50 6.90; Al -0.01 -0.29 -7.52; Al -4.05 -2.63 -5.92; Al 0.00 -0.33 7.72; Al -4.05 -2.68 6.12; Ni 4.05 2.05 -6.79; Ni 4.05 2.00 6.89; Al 2.01 3.22 -7.51; Al -2.03 3.22 -7.51; Al -4.06 -0.30 -7.51; Al 2.02 3.18 7.72; Al -2.03 3.18 7.71; Al -4.05 -0.33 7.70; Ni 2.02 0.88 -8.45; Ni -2.04 0.88 -8.45; Ni 2.03 0.84 8.56; Ni -2.03 0.84 8.56; Ni -0.01 -2.64 -8.45; Ni 0.00 -2.67 8.58; Al -0.01 2.04 -9.26; Al 2.02 -1.47 -9.26; Al -2.03 -1.47 -9.26; Al 0.00 2.01 9.39; Al 2.02 -1.49 9.37; Al -2.03 -1.49 9.37; Ni -4.06 -2.64 -8.45; Ni -4.05 -2.67 8.56; Ni -0.01 -0.30 -9.84; Ni 0.00 -0.33 10.17; Al 4.04 2.04 -9.26; Al 4.05 2.01 9.37; Ni 2.02 3.21 -9.84; Ni -2.03 3.21 -9.84; Ni -4.06 -0.30 -9.84; Ni 2.03 3.19 10.17; Ni -2.03 3.19 10.17; Ni -4.05 -0.32 10.16; Al 2.02 0.87 -11.02; Al -2.03 0.87 -11.02; Al 2.02 0.85 11.02; Al -2.03 0.85 11.02; Al -0.01 -2.64 -11.02; Al 0.00 -2.66 11.03; Ni 0.00 2.03 11.85; Al -4.06 -2.64 -11.02; Al -4.05 -2.66 11.02; Ni 2.02 -1.48 11.84; Ni -2.03 -1.48 11.84; Ni -0.01 -0.30 -12.20; Al 0.00 -0.31 12.60; Ni 4.05 2.02 11.84; Ni 2.02 3.21 -12.20; Ni -2.03 3.21 -12.20; Ni -4.06 -0.30 -12.20; Al -0.01 2.04 -12.78; Al 2.02 -1.47 -12.78; Al -2.03 -1.47 -12.78; Al 2.02 3.20 12.60; Al -2.03 3.20 12.60; Al -4.06 -0.31 12.60; Al 4.04 2.04 -12.78; Ni 2.02 0.87 13.54; Ni -2.03 0.87 13.54; Ni -0.01 -2.64 13.54; Ni -4.06 -2.64 13.54"}, "run_times": ["relaxations with the learned potential PET-MAD, which propose the guest's sites, 3 runs (128 atoms): 99 to 127 s each on 16 vCPUs (AMD EPYC, AMD EPYC 9755).", "r²SCAN relaxation, 8 runs (128 atoms): 86 to 179 s each on 8 vCPUs (AMD EPYC).", "r²SCAN single point, with a search for lower electronic states, in the DFT code (128 atoms): 30 s on one H200.", "r²SCAN single point, with a search for lower electronic states, in the DFT code, 5 runs (128 atoms): 256 to 510 s each on 16 vCPUs (AMD EPYC).", "PBEsol stresses of the perfect crystal, for its lattice, in the DFT code (2 atoms): 5 s on 16 vCPUs (AMD EPYC).", "PBEsol single point, with a search for lower electronic states, in the DFT code, 5 runs (128 atoms): 56 to 229 s each on 16 vCPUs (AMD EPYC).", "RPBE stresses of the perfect crystal, for its lattice, in the DFT code (2 atoms): 7 s on 16 vCPUs (AMD EPYC).", "RPBE single point, with a search for lower electronic states, in the DFT code, 5 runs (128 atoms): 88 to 307 s each on 16 vCPUs (AMD EPYC).", "r²SCAN relaxation, 6 runs (128 atoms): 11 to 20 s each on one H100.", "r²SCAN single point, with a search for lower electronic states, in the DFT code, 2 runs (128 atoms): 51 to 58 s each on one H100.", "PBEsol single point, with a search for lower electronic states, in the DFT code, 2 runs (128 atoms): 23 to 26 s each on one H100.", "RPBE single point, with a search for lower electronic states, in the DFT code, 2 runs (128 atoms): 24 to 26 s each on one H100."]}